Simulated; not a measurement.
{"material": "amorphous SiO₂/largely crystalline HfO₂ with an oxide layer of 75% Zr and 25% Nd", "family": "dipole layers between amorphous silica and largely crystalline hafnia", "design": {"dopant": "Zr", "codopant": "Nd", "share": 25}, "added_cations_1e14_per_cm2": {"Nd": 1.81, "Zr": 5.44}, "method": "Learned potentials made this structure. NEP89 quenched the two films, and PET-MAD relaxed them, and then, with every mass set to 25 u, melted the middle of the stack at 5000 K, held it at 3200 K for 4.5 ps, cooled it to 1400 K in 9 ps and then to 100 K, and relaxed it. r²SCAN in our DFT code at 500 eV (PAW, Γ point, dipole correction) then relaxed it for up to 12 steps, towards 0.12 eV/Å. Atoms tagged 0 stayed where the potentials put them, and those tagged 2 moved as one body. The undoped stacks' and crystalline oxides' values were calculated beforehand in our DFT code, with the same PAW files. A threshold shift is the vacuum step of a blank, which is the same stack with a layer of HfO₂, less this stack's. The learned potential is poor for open 4f shells, so it melted La in place of Nd, and only the DFT relaxation tells the two apart. There Nd is trivalent, with its 4f electrons held in the core, so their levels are left out of the gap.", "check_against_measurements": "This method missed its check: for six elements, differences between mean shifts were 0.32 V off, where 0.25 was allowed and predicting no change gives 0.44. That supports a large change's direction, and not its size. The other quantities are unchecked. No measured shift was compared for Nd. No measured shift was compared for Zr.", "limits": "There is no silicon channel, gate metal or fixed charge, and the layer was put at the interface by hand. The potentials have no explicit long-range electrostatics. PET-MAD's energies favour large dipoles more than r²SCAN's do, so it probably exaggerates differences between layers. The slab's free faces can set its gap. The melt's height is fixed by an assumed volume for each oxide, which the added thickness mostly repeats.", "note": "This is one small glass. Its step scatters from glass to glass by 0.6 to 1.2 V, depending on the layer, so only the mean of many is a prediction. A state's shares are as our DFT code divides it among the atoms, and another division would give other shares.", "caution": "Some of these results are doubtful; see the notes after them.", "zero_of_the_shifts": "The blank only adds HfO₂ to HfO₂, which should shift nothing, yet its vacuum step lies 0.26 ± 0.05 V from that of the stack with no layer, for an unknown cause. So the zero of these shifts is unsure by about that much, and those from the blank were mostly more negative than the measured ones. This layer's mean shift is negative from the blank and positive from the stack with no layer, so the calculation doesn't show which way it moves a threshold.", "threshold_shift_of_all_cells_V": {"mean": -0.208, "standard_error": 0.073, "cells": 128, "mean_from_the_stack_with_no_layer": 0.056}, "r2SCAN": {"vacuum_step_hafnia_less_silica_eV": -0.863, "slab_gap_eV": 4.529, "highest_filled_state_shares": {"O": 0.95, "Si": 0.01, "Hf": 0.01, "Zr": 0.02, "Nd": 0.01}, "lowest_empty_state_shares": {"O": 0.39, "Si": 0.0, "Hf": 0.57, "Zr": 0.04, "Nd": 0.0}, "threshold_shift_V": -0.163, "largest_force_left_eV_per_angstrom": 0.094, "dopants": {"Nd": {"effective_coordination_number": 6.04, "oxygen_bond_angstrom": 2.437, "share_of_its_oxygens_on_Si": 0.38, "share_of_its_oxygens_on_Hf": 0.62}, "Zr": {"effective_coordination_number": 4.9, "oxygen_bond_angstrom": 2.055, "share_of_its_oxygens_on_Si": 0.23, "share_of_its_oxygens_on_Hf": 0.65}}, "Si_O_Si_bridges": 43, "oxygens_on_one_Si": 10, "O_O_bonds": 0}, "structure_from_the_learned_potentials": {"cell_angstrom": [10.5, 10.5, 29.0], "elements": "O Si O Si O O O O O O Si O Si O O O O Si O Si O O O Si O O Si O O O O Si Si Si O O Si O Si O O O O O O O Si Si Si O Si O Si Si O Si O O O O Si O Si Si O O O O O O Si O O Hf O O O O O O O Hf O O Hf O O Hf Hf Hf Hf O O O O O Hf O O O O O Hf O Hf Hf Hf O Hf O Hf Hf O O O Hf O Hf Hf O O O O Hf O O O O O O Hf O O Hf O O Hf O O Hf Hf O O O O Zr O O O Zr Nd Nd O O O O Zr Zr O O O Zr Zr O O O O", "tags": "10001100010110110101101110011001111100011100111000100111100001000000010011211212221112221112221121211221212112211211211221221222211222112112221111111111111111111111111", "positions_angstrom": [[6.513, 2.885, 11.822], [8.499, 0.38, 6.282], [6.005, 5.307, 7.874], [9.253, 5.872, 6.817], [5.82, 10.425, 12.224], [7.226, 3.685, 9.483], [2.183, 1.842, 8.063], [8.112, 10.235, 7.725], [0.698, 2.908, 6.142], [6.886, 8.724, 8.924], [9.8, 2.844, 6.99], [9.175, 2.84, 11.179], [1.008, 1.801, 9.181], [5.594, 0.103, 7.256], [0.692, 3.868, 12.736], [5.092, 3.26, 15.433], [1.512, 9.627, 7.731], [6.5, 7.766, 15.709], [10.091, 1.973, 8.326], [8.254, 7.855, 9.193], [4.784, 4.075, 10.075], [7.318, 10.379, 5.27], [5.892, 0.506, 9.723], [3.807, 3.365, 14.383], [7.939, 7.854, 16.589], [7.854, 5.862, 5.985], [1.434, 7.113, 5.968], [9.362, 8.774, 10.01], [2.461, 8.407, 9.705], [1.994, 0.681, 5.702], [9.397, 4.352, 7.356], [9.8, 8.829, 11.601], [7.742, 3.563, 11.012], [0.089, 3.739, 11.269], [9.48, 7.325, 12.212], [6.312, 6.342, 14.988], [5.011, 2.874, 6.067], [5.503, 6.865, 5.767], [4.252, 7.87, 5.775], [8.949, 9.896, 12.457], [3.515, 10.009, 11.163], [1.248, 0.451, 10.033], [9.069, 6.907, 8.081], [4.816, 9.271, 5.059], [7.846, 6.7, 10.262], [4.418, 3.873, 12.892], [4.922, 3.237, 11.505], [2.5, 8.381, 8.123], [2.096, 2.129, 6.458], [8.59, 2.023, 6.26], [2.015, 9.66, 10.661], [5.71, 4.23, 5.486], [5.738, 3.947, 8.751], [8.903, 6.104, 11.327], [7.927, 4.935, 11.987], [4.867, 0.391, 11.036], [10.127, 5.222, 10.715], [1.685, 7.072, 7.587], [0.053, 6.23, 5.849], [9.991, 10.393, 5.976], [1.025, 9.971, 6.201], [4.203, 1.854, 11.189], [6.66, 10.376, 8.438], [6.28, 5.552, 6.273], [3.852, 8.416, 7.242], [5.303, 1.534, 5.185], [3.381, 3.003, 6.033], [5.571, 2.79, 7.612], [1.128, 8.597, 5.373], [6.388, 2.937, 18.044], [5.718, 0.02, 5.633], [2.946, 6.941, 5.282], [9.656, 2.785, 18.174], [8.389, 9.331, 18.208], [6.434, 9.208, 22.121], [9.943, 5.395, 18.292], [4.635, 0.056, 20.266], [6.431, 3.961, 22.123], [9.454, 5.512, 14.565], [8.184, 3.635, 23.933], [8.183, 8.886, 23.934], [4.681, 5.075, 22.416], [1.147, 2.564, 19.813], [1.245, 5.326, 20.194], [9.813, 1.526, 19.855], [9.932, 9.209, 22.118], [1.19, 1.193, 23.881], [8.182, 10.324, 22.408], [8.078, 4.199, 18.608], [2.989, 1.439, 19.788], [0.605, 4.256, 14.723], [9.935, 1.234, 21.927], [4.684, 1.193, 23.88], [2.93, 3.962, 22.123], [5.173, 8.078, 16.631], [10.135, 8.085, 17.927], [4.684, 10.323, 22.409], [2.798, 8.074, 18.013], [1.181, 3.633, 23.941], [6.73, 8.983, 14.644], [2.908, 0.092, 18.229], [6.433, 6.485, 21.931], [2.932, 7.739, 23.513], [8.242, 5.41, 20.28], [2.932, 2.486, 23.508], [1.242, 9.384, 18.592], [9.933, 2.488, 23.509], [1.273, 0.073, 20.283], [2.917, 6.697, 19.756], [1.178, 8.886, 23.935], [1.182, 5.073, 22.416], [10.053, 6.731, 19.832], [0.919, 5.984, 16.041], [2.935, 1.239, 21.921], [5.93, 0.444, 18.161], [4.704, 4.126, 18.721], [4.678, 3.633, 23.937], [6.552, 6.971, 19.868], [4.655, 9.276, 18.335], [9.936, 3.958, 22.122], [8.176, 1.196, 23.878], [3.052, 5.387, 18.14], [1.189, 6.445, 23.885], [1.181, 10.325, 22.408], [4.755, 2.643, 20.118], [2.937, 6.489, 21.929], [2.931, 9.213, 22.126], [9.932, 6.485, 21.931], [8.184, 6.445, 23.886], [0.997, 3.234, 16.497], [6.399, 1.446, 19.825], [6.431, 1.235, 21.922], [4.684, 8.882, 23.934], [6.434, 7.737, 23.513], [8.162, 4.754, 16.642], [8.134, 0.113, 20.105], [9.933, 7.741, 23.51], [4.506, 5.302, 20.326], [8.068, 2.673, 20.063], [6.431, 2.488, 23.506], [8.184, 5.075, 22.413], [4.683, 6.442, 23.89], [8.444, 7.906, 19.873], [1.218, 7.919, 20.029], [0.928, 0.32, 16.178], [1.323, 3.972, 18.336], [2.766, 4.564, 14.751], [3.115, 2.878, 18.267], [4.611, 7.823, 19.848], [2.769, 0.222, 15.377], [7.381, 4.288, 14.482], [3.132, 6.85, 15.865], [3.03, 1.937, 14.278], [8.139, 0.533, 16.784], [7.057, 1.566, 14.524], [2.75, 8.872, 14.879], [6.157, 1.502, 16.381], [9.463, 6.337, 16.435], [4.629, 0.337, 16.058], [0.916, 9.099, 11.717], [10.077, 0.143, 18.399], [7.289, 10.406, 13.475], [9.956, 1.636, 16.45], [9.589, 2.782, 14.875], [6.349, 5.498, 18.523], [1.102, 3.048, 10.213], [6.559, 8.643, 18.704]]}, "structure_after_r2SCAN": {"cell_angstrom": [10.5, 10.5, 29.0], "elements": "O Si O Si O O O O O O Si O Si O O O O Si O Si O O O Si O O Si O O O O Si Si Si O O Si O Si O O O O O O O Si Si Si O Si O Si Si O Si O O O O Si O Si Si O O O O O O Si O O Hf O O O O O O O Hf O O Hf O O Hf Hf Hf Hf O O O O O Hf O O O O O Hf O Hf Hf Hf O Hf O Hf Hf O O O Hf O Hf Hf O O O O Hf O O O O O O Hf O O Hf O O Hf O O Hf Hf O O O O Zr O O O Zr Nd Nd O O O O Zr Zr O O O Zr Zr O O O O", "tags": "10001100010110110101101110011001111100011100111000100111100001000000010011211212221112221112221121211221212112211211211221221222211222112112221111111111111111111111111", "positions_angstrom": [[6.522, 2.868, 11.786], [8.499, 0.38, 6.282], [6.005, 5.307, 7.874], [9.253, 5.872, 6.817], [5.877, 10.386, 12.162], [7.231, 3.675, 9.451], [2.183, 1.842, 8.063], [8.112, 10.235, 7.725], [0.698, 2.908, 6.142], [6.878, 8.725, 8.918], [9.8, 2.844, 6.99], [9.182, 2.838, 11.122], [1.009, 1.796, 9.174], [5.594, 0.103, 7.256], [0.731, 3.839, 12.639], [5.018, 3.184, 15.405], [1.512, 9.627, 7.731], [6.392, 7.587, 15.501], [10.091, 1.973, 8.326], [8.245, 7.854, 9.191], [4.788, 4.073, 10.069], [7.318, 10.379, 5.27], [5.896, 0.526, 9.702], [3.761, 3.289, 14.33], [7.823, 7.695, 16.384], [7.854, 5.862, 5.985], [1.434, 7.113, 5.968], [9.35, 8.774, 10.007], [2.49, 8.421, 9.7], [1.994, 0.681, 5.702], [9.397, 4.352, 7.356], [9.805, 8.815, 11.592], [7.747, 3.55, 10.975], [0.087, 3.746, 11.198], [9.461, 7.318, 12.194], [6.235, 6.162, 14.79], [5.011, 2.874, 6.067], [5.503, 6.865, 5.767], [4.252, 7.87, 5.775], [8.991, 9.898, 12.465], [3.521, 10.005, 11.177], [1.252, 0.455, 10.041], [9.069, 6.907, 8.081], [4.816, 9.271, 5.059], [7.826, 6.7, 10.253], [4.431, 3.83, 12.875], [4.926, 3.216, 11.484], [2.5, 8.381, 8.123], [2.096, 2.129, 6.458], [8.59, 2.023, 6.26], [2.024, 9.66, 10.665], [5.71, 4.23, 5.486], [5.738, 3.947, 8.751], [8.882, 6.097, 11.315], [7.911, 4.913, 11.953], [4.884, 0.37, 11.023], [10.105, 5.232, 10.68], [1.685, 7.072, 7.587], [0.053, 6.23, 5.849], [9.991, 10.393, 5.976], [1.025, 9.971, 6.201], [4.218, 1.83, 11.173], [6.66, 10.376, 8.438], [6.28, 5.552, 6.273], [3.852, 8.416, 7.242], [5.303, 1.534, 5.185], [3.381, 3.003, 6.033], [5.571, 2.79, 7.612], [1.128, 8.597, 5.373], [6.324, 2.784, 17.875], [5.718, 0.02, 5.633], [2.946, 6.941, 5.282], [9.521, 2.624, 17.946], [8.276, 9.198, 17.984], [6.343, 9.076, 21.892], [9.844, 5.253, 18.099], [4.535, -0.074, 20.016], [6.34, 3.83, 21.893], [9.378, 5.394, 14.396], [8.093, 3.504, 23.704], [8.092, 8.755, 23.704], [4.59, 4.944, 22.186], [1.048, 2.438, 19.576], [1.168, 5.199, 19.963], [9.724, 1.388, 19.626], [9.841, 9.078, 21.888], [1.099, 1.061, 23.651], [8.091, 10.192, 22.178], [7.998, 4.057, 18.411], [2.898, 1.305, 19.55], [0.539, 4.16, 14.601], [9.844, 1.103, 21.697], [4.593, 1.061, 23.651], [2.839, 3.831, 21.894], [5.058, 7.888, 16.416], [10.028, 7.958, 17.714], [4.593, 10.191, 22.179], [2.703, 7.937, 17.8], [1.09, 3.501, 23.711], [6.631, 8.818, 14.452], [2.799, -0.026, 17.953], [6.342, 6.354, 21.702], [2.841, 7.607, 23.283], [8.146, 5.286, 20.063], [2.841, 2.354, 23.278], [1.136, 9.246, 18.37], [9.842, 2.357, 23.279], [1.184, -0.056, 20.044], [2.83, 6.571, 19.532], [1.087, 8.754, 23.705], [1.092, 4.942, 22.186], [9.954, 6.611, 19.618], [0.837, 5.87, 15.907], [2.844, 1.108, 21.691], [5.937, 0.272, 17.963], [4.62, 3.992, 18.489], [4.587, 3.502, 23.707], [6.452, 6.823, 19.646], [4.581, 9.136, 18.109], [9.845, 3.826, 21.892], [8.085, 1.064, 23.648], [2.985, 5.264, 17.903], [1.098, 6.314, 23.655], [1.09, 10.194, 22.178], [4.662, 2.512, 19.89], [2.846, 6.357, 21.699], [2.84, 9.082, 21.896], [9.841, 6.353, 21.701], [8.094, 6.313, 23.657], [0.918, 3.075, 16.316], [6.318, 1.327, 19.617], [6.34, 1.104, 21.692], [4.593, 8.751, 23.704], [6.343, 7.605, 23.283], [8.079, 4.6, 16.451], [8.046, -0.022, 19.872], [9.842, 7.61, 23.28], [4.422, 5.173, 20.09], [7.992, 2.546, 19.888], [6.34, 2.356, 23.276], [8.094, 4.943, 22.184], [4.592, 6.311, 23.661], [8.345, 7.775, 19.655], [1.125, 7.79, 19.81], [0.8, 0.18, 15.914], [1.249, 3.861, 18.132], [2.719, 4.491, 14.679], [3.025, 2.746, 18.056], [4.516, 7.695, 19.626], [2.696, 0.104, 15.253], [7.314, 4.15, 14.333], [3.021, 6.729, 15.711], [3.001, 1.862, 14.18], [8.061, 0.328, 16.452], [6.961, 1.57, 14.377], [2.671, 8.767, 14.742], [6.064, 1.392, 16.221], [9.356, 6.211, 16.249], [4.588, 0.182, 15.886], [0.922, 9.064, 11.694], [9.976, 0.014, 18.157], [7.301, 10.334, 13.469], [9.854, 1.49, 16.218], [9.511, 2.688, 14.671], [6.264, 5.356, 18.295], [1.11, 3.081, 10.143], [6.46, 8.469, 18.467]]}, "notes_on_the_results": {"known_limit": "Where our DFT code holds a lanthanide's 4f shell in the core, it uses pslibrary's PAW files with an added f projector. That projector was set by agreement with VASP, so a repeat in VASP isn't wholly independent. "}, "run_times": ["melt and quench of 2 cells with the learned potential PET-MAD, 64 runs (167 atoms): 2,151 to 5,577 s each on 4 vCPUs (AMD EPYC, Intel Xeon).", "r²SCAN relaxation in our DFT code, 128 runs (167 atoms): 138 to 775 s each on 16 vCPUs (AMD EPYC, Intel Xeon).", "HSE06 single point in our DFT code, 4 runs (167 atoms): 468 to 963 s each on 16 vCPUs (AMD EPYC, Intel Xeon)."]}